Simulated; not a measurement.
{"formula": "Zr3Ni2Rh2As4", "space_group": "Pm", "property": "Bader charges", "method": {"name": "r²SCAN, with Bader's analysis of the density", "program": "our DFT code", "known_error": "In our tests on over 100 crystals, our DFT code's and VASP's mean charges of an element differed by 0.01 e in the median, and by about 0.3 e at most, in perchlorates, where our DFT code's match a calculation with all the electrons."}, "notes": ["Sites are numbered by element in the order of the structure's list, and are given only where an element's atoms differ by 0.05 e or more.", "A Bader charge is not an oxidation state: in a salt it's usually smaller, and in an alloy it also counts how the atoms share the space.", "Our own script averages the atoms' charges, and gives any maximum of the density on a bond between two like atoms of a non-metal or metalloid to those atoms.", "Electrons between the atoms, as in an electride, count as an atom's unless the density has a maximum there."], "structure": {"cell": {"a": 6.523, "b": 3.875, "c": 7.322, "beta": 90.87}, "sites": [["Zr", "1a", 0, 0, 0], ["Zr", "1a", 0.4797, 0, 0.8509], ["Zr", "1b", 0.541, 0.5, 0.4804], ["Ni", "1a", 0.3896, 0, 0.2242], ["Ni", "1b", 0.6572, 0.5, 0.1086], ["Rh", "1a", 0.8601, 0, 0.6103], ["Rh", "1b", 0.1815, 0.5, 0.7355], ["As", "1a", 0.2327, 0, 0.5223], ["As", "1a", 0.7554, 0, 0.2841], ["As", "1b", 0.28, 0.5, 0.075], ["As", "1b", 0.7807, 0.5, 0.8005]], "relaxed_in": "r²SCAN", "starting_structure": "a calculated one from the Open Quantum Materials Database"}, "values": {"mean_charges_e": {"Zr": 1.65, "Ni": -0.22, "Rh": -0.63, "As": -0.81}, "charges_of_unlike_sites_e": {"Zr1": 1.64, "Zr2": 1.63, "Zr3": 1.69, "Rh1": -0.54, "Rh2": -0.72, "As1": -0.64, "As2": -0.76, "As3": -0.88, "As4": -0.95}, "mean_basin_volumes_Å3": {"Zr": 13.7, "Ni": 13.1, "Rh": 18.5, "As": 20.2}}, "ground_state": {"method": "r²SCAN", "program": "our DFT code", "energy_above_hull_meV_per_atom": 76, "magnetic_order": "none"}, "run_times": {"this_property": ["Our DFT code, r²SCAN single point with Bader charges (11 atoms, 480 k-points): 28 s on 16 vCPUs (AMD EPYC)."]}}